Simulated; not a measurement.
{"material": "amorphous SiO₂/largely crystalline HfO₂ with an oxide layer of 50% P and 50% Zr", "family": "dipole layers between amorphous silica and largely crystalline hafnia", "design": {"dopant": "Zr", "codopant": "P", "share": 50}, "added_cations_1e14_per_cm2": {"P": 3.63, "Zr": 3.63}, "method": "Learned potentials made this structure. NEP89 quenched the two films, and PET-MAD relaxed them, and then, with every mass set to 25 u, melted the middle of the stack at 5000 K, held it at 3200 K for 4.5 ps, cooled it to 1400 K in 9 ps and then to 100 K, and relaxed it. r²SCAN at 500 eV (PAW, Γ point, dipole correction) then relaxed it for up to 12 steps, towards 0.12 eV/Å. Atoms tagged 0 stayed where the potentials put them, and those tagged 2 moved as one body. The undoped stacks' and crystalline oxides' values were calculated beforehand in the DFT code, with the same PAW files. A threshold shift is the vacuum step of a blank, which is the same stack with a layer of HfO₂, less this stack's. In trials with P alone, no chain of bonds joined the silica to the hafnia in 3 of 16 cells. The shift of such a cell is that of two separate faces with the oxide between them, and not of a bonded gate stack.", "check_against_measurements": "This method missed its check: for six elements, differences between mean shifts were 0.32 V off, where 0.25 was allowed and predicting no change gives 0.44. That supports a large change's direction, and not its size. The other quantities are unchecked. No measured shift was compared for P. No measured shift was compared for Zr.", "limits": "There is no silicon channel, gate metal or fixed charge, and the layer was put at the interface by hand. The potentials have no explicit long-range electrostatics. PET-MAD's energies favour large dipoles more than r²SCAN's do, so it probably exaggerates differences between layers. The slab's free faces can set its gap. The melt's height is fixed by an assumed volume for each oxide, which the added thickness mostly repeats.", "note": "This is one small glass. Its step scatters from glass to glass by 0.6 to 1.2 V, depending on the layer, so only the mean of many is a prediction. A state's shares are as the DFT code divides it among the atoms, and another division would give other shares.", "zero_of_the_shifts": "The blank only adds HfO₂ to HfO₂, which should shift nothing, yet its vacuum step lies 0.26 ± 0.05 V from that of the stack with no layer, for an unknown cause. So the zero of these shifts is unsure by about that much, and those from the blank were mostly more negative than the measured ones.", "threshold_shift_of_all_cells_V": {"mean": -0.347, "standard_error": 0.082, "cells": 127, "mean_from_the_stack_with_no_layer": -0.082}, "r2SCAN": {"vacuum_step_hafnia_less_silica_eV": -2.59, "slab_gap_eV": 3.364, "highest_filled_state_shares": {"Si": 0.01, "O": 0.94, "Hf": 0.0, "P": 0.04, "Zr": 0.01}, "lowest_empty_state_shares": {"Si": 0.0, "O": 0.43, "Hf": 0.57, "P": 0.0, "Zr": 0.0}, "threshold_shift_V": 0.758, "largest_force_left_eV_per_angstrom": 0.112, "dopants": {"P": {"effective_coordination_number": 3.92, "oxygen_bond_angstrom": 1.537, "share_of_its_oxygens_on_Si": 0.25, "share_of_its_oxygens_on_Hf": 0.31}, "Zr": {"effective_coordination_number": 5.15, "oxygen_bond_angstrom": 2.072, "share_of_its_oxygens_on_Si": 0.24, "share_of_its_oxygens_on_Hf": 0.29}}, "Si_O_Si_bridges": 44, "oxygens_on_one_Si": 8, "O_O_bonds": 0}, "structure_from_the_learned_potentials": {"cell_angstrom": [10.5, 10.5, 30.0], "elements": "Si O O O O Si O Si O O O O O O O O Si O O O O Si Si O Si Si Si Si O O O O O O O O O Si O O O Si Si O O O Si O Si Si Si Si O O Si O O O O O O O Si Si O O Si Si O Si O O Hf O O O Hf O O Hf O Hf Hf Hf O O O Hf Hf Hf O O O O O O O O O O O Hf O Hf Hf O O O Hf Hf O Hf O Hf O O O O O Hf Hf O O O O O Hf O O O O Hf Hf O Hf O O O O O O O Hf Hf O O P P Zr O O O P O Zr O O O O O P O O O Zr O O O Zr O", "tags": "11111001100110100000000001110111011111111100100110011011011010110000000121211111112121121212121212212222112111111121222221222111221221112222122211111111111111111111111111", "positions_angstrom": [[1.581, 7.534, 12.176], [5.979, 4.233, 11.556], [8.61, 9.898, 12.918], [2.688, 7.63, 13.41], [3.927, 10.494, 10.4], [8.188, 0.898, 6.911], [1.486, 5.811, 5.262], [2.598, 9.905, 11.126], [9.544, 5.174, 13.956], [5.612, 6.841, 7.259], [10.018, 4.666, 8.521], [8.152, 3.204, 10.101], [10.411, 3.733, 15.993], [2.063, 1.444, 7.882], [8.798, 8.884, 10.533], [3.98, 1.221, 5.933], [5.26, 0.381, 6.504], [0.76, 6.857, 7.577], [5.217, 0.581, 8.105], [10.128, 4.132, 6.015], [8.543, 2.496, 7.238], [6.962, 6.324, 8.057], [1.515, 7.2, 6.171], [6.756, 0.891, 6.099], [4.861, 9.972, 9.213], [1.438, 4.663, 11.201], [9.63, 2.574, 10.516], [9.005, 0.917, 13.189], [9.312, 0.175, 5.937], [2.175, 10.376, 12.608], [8.38, 5.263, 11.543], [2.657, 3.766, 11.8], [3.102, 7.544, 6.385], [1.155, 5.983, 12.122], [3.333, 2.076, 14.045], [2.331, 8.271, 10.953], [6.283, 9.456, 9.835], [0.364, 4.761, 14.824], [1.439, 0.021, 10.163], [10.29, 1.722, 9.292], [6.702, 5.448, 9.414], [5.489, 5.1, 12.862], [1.259, 4.335, 5.976], [4.125, 8.691, 8.52], [1.71, 5.447, 9.802], [7.865, 5.227, 7.192], [2.407, 1.551, 6.252], [8.384, 7.391, 12.873], [8.324, 5.792, 13.074], [0.943, 5.465, 8.398], [9.067, 4.085, 7.27], [7.764, 9.146, 9.269], [0.549, 6.81, 17.679], [0.387, 9.993, 7.801], [9.118, 8.61, 12.121], [0.217, 8.389, 12.489], [1.448, 0.438, 5.556], [9.386, 1.625, 11.807], [4.309, 4.409, 13.705], [7.754, 7.709, 8.49], [0.165, 3.702, 11.042], [8.077, 10.421, 8.256], [7.289, 4.511, 10.611], [2.98, 3.51, 13.407], [0.643, 8.482, 5.619], [5.111, 9.277, 6.18], [0.287, 9.986, 6.178], [4.492, 8.036, 7.063], [2.027, 2.975, 5.518], [0.948, 0.635, 8.802], [1.867, 4.512, 7.479], [1.563, 4.008, 14.052], [8.467, 9.871, 23.199], [10.081, 1.403, 18.26], [4.586, 9.864, 24.686], [5.515, 6.549, 20.623], [1.665, 1.178, 20.81], [3.955, 2.615, 17.228], [7.797, 1.18, 19.272], [3.807, 6.38, 19.346], [5.112, 4.778, 19.016], [6.69, 8.139, 20.775], [0.632, 1.109, 24.296], [3.818, 9.693, 19.287], [7.352, 1.122, 22.916], [0.397, 6.336, 20.744], [6.638, 8.325, 16.48], [5.884, 1.117, 24.31], [9.497, 6.22, 19.124], [3.224, 6.355, 23.205], [8.861, 9.367, 17.224], [1.777, 9.857, 24.724], [2.912, 6.18, 21.125], [4.586, 6.358, 24.687], [2.884, 7.194, 16.771], [1.779, 6.354, 24.724], [2.583, 4.662, 19.048], [7.032, 6.37, 24.738], [1.782, 2.856, 24.723], [2.422, 8.143, 19.373], [4.636, 4.614, 22.722], [0.634, 8.107, 24.301], [4.632, 1.112, 22.724], [0.634, 4.607, 24.3], [3.89, 3.077, 19.083], [0.303, 10.264, 20.371], [4.589, 2.866, 24.679], [8.211, 1.703, 16.173], [9.206, 2.884, 19.473], [1.029, 8.285, 20.775], [4.75, 7.976, 18.471], [6.632, 1.116, 20.858], [2.945, 1.12, 19.298], [1.381, 4.572, 20.677], [9.879, 1.121, 22.713], [7.972, 4.538, 19.125], [9.884, 8.116, 22.717], [4.637, 8.107, 22.727], [9.837, 9.87, 24.671], [5.883, 4.617, 24.312], [8.47, 6.37, 23.205], [8.337, 6.856, 17.532], [7.354, 8.118, 22.92], [7.032, 2.868, 24.732], [7.029, 9.868, 24.729], [8.049, 9.858, 21.114], [6.54, 4.68, 20.476], [5.485, 9.923, 20.466], [2.106, 1.107, 22.908], [9.838, 6.365, 24.678], [0.3, 2.695, 20.735], [8.468, 2.871, 23.201], [3.222, 9.858, 23.207], [8.028, 6.469, 20.916], [9.143, 10.094, 19.171], [1.055, 6.129, 15.366], [9.881, 4.619, 22.716], [2.11, 8.105, 22.915], [7.354, 4.624, 22.921], [2.106, 4.606, 22.91], [7.98, 2.888, 21.151], [9.84, 2.867, 24.672], [5.885, 8.114, 24.314], [3.222, 2.858, 23.202], [10.206, 0.89, 14.302], [3.55, 9.862, 15.131], [1.358, 7.2, 16.463], [7.006, 1.6, 15.231], [4.229, 1.359, 15.747], [10.467, 4.455, 19.093], [4.847, 7.536, 14.602], [6.866, 5.403, 13.691], [7.792, 8.27, 17.43], [2.835, 2.964, 21.093], [10.327, 1.791, 16.24], [5.962, 2.693, 15.355], [6.144, 0.337, 15.426], [9.863, 8.21, 19.583], [4.322, 10.303, 17.453], [7.665, 1.649, 13.789], [4.31, 7.771, 13.191], [1.017, 8.552, 15.796], [4.619, 9.017, 12.483], [2.705, 9.857, 21.184], [4.581, 8.542, 16.382], [1.65, 1.022, 15.977], [5.542, 2.693, 20.317], [4.788, 6.513, 12.35], [1.685, 10.112, 14.52], [7.368, 8.664, 18.921]]}, "structure_after_r2SCAN": {"cell_angstrom": [10.5, 10.5, 30.0], "elements": "Si O O O O Si O Si O O O O O O O O Si O O O O Si Si O Si Si Si Si O O O O O O O O O Si O O O Si Si O O O Si O Si Si Si Si O O Si O O O O O O O Si Si O O Si Si O Si O O Hf O O O Hf O O Hf O Hf Hf Hf O O O Hf Hf Hf O O O O O O O O O O O Hf O Hf Hf O O O Hf Hf O Hf O Hf O O O O O Hf Hf O O O O O Hf O O O O Hf Hf O Hf O O O O O O O Hf Hf O O P P Zr O O O P O Zr O O O O O P O O O Zr O O O Zr O", "tags": "11111001100110100000000001110111011111111100100110011011011010110000000121211111112121121212121212212222112111111121222221222111221221112222122211111111111111111111111111", "positions_angstrom": [[1.484, 7.638, 12.188], [5.96, 4.354, 11.616], [8.589, 10.041, 12.988], [2.625, 7.594, 13.4], [3.919, 10.535, 10.374], [8.188, 0.898, 6.911], [1.486, 5.811, 5.262], [2.609, 9.961, 11.134], [9.528, 5.539, 14.038], [5.612, 6.841, 7.259], [10.018, 4.666, 8.521], [8.126, 3.283, 10.112], [10.34, 4.133, 16.073], [2.063, 1.444, 7.882], [8.774, 8.999, 10.543], [3.98, 1.221, 5.933], [5.26, 0.381, 6.504], [0.76, 6.857, 7.577], [5.217, 0.581, 8.105], [10.128, 4.132, 6.015], [8.543, 2.496, 7.238], [6.962, 6.324, 8.057], [1.515, 7.2, 6.171], [6.756, 0.891, 6.099], [4.861, 9.972, 9.213], [1.321, 4.795, 11.191], [9.613, 2.63, 10.451], [8.959, 1.086, 13.133], [9.312, 0.175, 5.937], [2.124, 10.532, 12.571], [8.364, 5.324, 11.619], [2.555, 3.973, 11.848], [3.102, 7.544, 6.385], [0.953, 6.121, 12.061], [3.042, 2.299, 14.035], [2.284, 8.338, 10.984], [6.271, 9.446, 9.84], [0.336, 5.161, 14.923], [1.43, 0.042, 10.166], [10.296, 1.763, 9.256], [6.706, 5.496, 9.442], [5.479, 5.227, 12.914], [1.259, 4.335, 5.976], [4.125, 8.691, 8.52], [1.7, 5.508, 9.796], [7.865, 5.227, 7.192], [2.407, 1.551, 6.252], [8.251, 7.56, 12.823], [8.277, 5.978, 13.099], [0.943, 5.465, 8.398], [9.067, 4.085, 7.27], [7.75, 9.156, 9.257], [0.51, 7.526, 17.694], [0.387, 9.993, 7.801], [9.064, 8.763, 12.13], [0.146, 8.518, 12.498], [1.448, 0.438, 5.556], [9.376, 1.647, 11.711], [4.252, 4.56, 13.725], [7.754, 7.709, 8.49], [0.11, 3.765, 11.034], [8.077, 10.421, 8.256], [7.28, 4.585, 10.656], [2.849, 3.79, 13.435], [0.643, 8.482, 5.619], [5.111, 9.277, 6.18], [0.287, 9.986, 6.178], [4.492, 8.036, 7.063], [2.027, 2.975, 5.518], [0.948, 0.635, 8.802], [1.867, 4.512, 7.479], [1.528, 4.408, 14.148], [8.352, 10.724, 23.057], [9.997, 2.112, 18.259], [4.471, 10.717, 24.544], [5.404, 7.351, 20.484], [1.579, 1.999, 20.656], [3.947, 3.328, 17.066], [7.681, 1.998, 19.148], [3.66, 7.186, 19.141], [4.996, 5.603, 18.841], [6.546, 8.948, 20.626], [0.518, 1.962, 24.154], [3.729, 10.51, 19.144], [7.237, 1.975, 22.774], [0.303, 7.15, 20.678], [6.657, 9.032, 16.354], [5.769, 1.97, 24.168], [9.397, 7.023, 19.076], [3.109, 7.208, 23.063], [8.854, 10.153, 17.14], [1.662, 10.71, 24.582], [2.806, 7.024, 20.956], [4.472, 7.212, 24.545], [2.875, 7.71, 16.864], [1.664, 7.207, 24.582], [2.463, 5.437, 18.891], [6.917, 7.224, 24.596], [1.667, 3.709, 24.581], [2.334, 9.0, 19.226], [4.522, 5.467, 22.58], [0.52, 8.96, 24.159], [4.518, 1.965, 22.582], [0.519, 5.46, 24.158], [3.795, 3.889, 18.89], [0.201, 11.058, 20.356], [4.475, 3.719, 24.537], [8.09, 2.102, 16.03], [9.11, 3.692, 19.351], [0.959, 9.091, 20.656], [4.721, 8.775, 18.387], [6.523, 1.953, 20.718], [2.858, 1.938, 19.142], [1.29, 5.386, 20.544], [9.764, 1.974, 22.57], [7.863, 5.352, 18.995], [9.769, 8.969, 22.575], [4.522, 8.96, 22.585], [9.722, 10.724, 24.528], [5.768, 5.47, 24.17], [8.355, 7.223, 23.063], [8.341, 7.642, 17.437], [7.24, 8.972, 22.778], [6.918, 3.721, 24.59], [6.914, 10.721, 24.587], [7.926, 10.692, 20.987], [6.411, 5.502, 20.304], [5.388, 10.755, 20.328], [1.991, 1.96, 22.766], [9.723, 7.218, 24.536], [0.201, 3.503, 20.622], [8.353, 3.724, 23.059], [3.108, 10.711, 23.065], [7.924, 7.317, 20.791], [9.051, 10.888, 19.135], [1.049, 6.496, 15.524], [9.766, 5.472, 22.574], [1.995, 8.959, 22.773], [7.239, 5.477, 22.779], [1.991, 5.46, 22.768], [7.872, 3.728, 21.011], [9.725, 3.72, 24.53], [5.77, 8.967, 24.172], [3.107, 3.712, 23.06], [10.146, 1.233, 14.253], [3.503, 10.33, 15.082], [1.356, 7.706, 16.462], [6.931, 1.958, 15.054], [4.197, 1.909, 15.711], [10.357, 5.265, 19.022], [4.726, 7.847, 14.671], [6.846, 5.538, 13.751], [7.791, 9.048, 17.326], [2.741, 3.788, 20.956], [10.2, 2.184, 16.208], [5.926, 3.096, 15.139], [6.008, 0.749, 15.271], [9.8, 9.019, 19.483], [4.28, 11.019, 17.317], [7.61, 1.893, 13.635], [4.198, 7.901, 13.227], [1.07, 8.966, 15.632], [4.411, 9.144, 12.474], [2.641, 10.706, 21.047], [4.601, 9.139, 16.267], [1.502, 1.43, 16.069], [5.431, 3.524, 20.15], [4.828, 6.676, 12.455], [1.652, 10.637, 14.476], [7.304, 9.461, 18.791]]}, "run_times": ["melt and quench of 2 cells with the learned potential PET-MAD, 64 runs (170 atoms): 2,089 to 5,265 s each on 4 vCPUs (AMD EPYC, Intel Xeon).", "r²SCAN relaxation, 128 runs (170 atoms): 126 to 1,198 s each on 16 vCPUs (AMD EPYC, Intel Xeon).", "HSE06 single point, 4 runs (170 atoms): 763 to 935 s each on 16 vCPUs (Intel Xeon)."]}